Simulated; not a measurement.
{"formula": "SrAl2Sb2O7", "space_group": "R32", "property": "doping limits", "method": {"name": "r²SCAN supercells of the charged native defects, at one k-point, corrected for their size, and set against HSE06's band edges", "program": "VASP 6.6.1, with our DFT code for the band edges and the permittivity, and pydefect 0.10.1 for the correction", "known_error": "Where two crystals' limits differed by 0.75 eV or more, the one with the lower value had reached the higher measured carrier density in 26 of 26 p-type pairs, mostly against three oxides, and 36 of 47 n-type ones, and in wide gaps the limits can be too hopeful by 0.7 eV or more."}, "notes": ["The limits are from vacancies of Sr, Al, Sb and O; interstitial Sr, Al, Sb and O; the antisites O on Sr, O on Al, O on Sb, Sr on O, Al on O, Al on Sr, Sb on O, Sb on Sr, Sb on Al and Sr on Sb. Net charges are in brackets, with any spin. With its electrons paired, each is taken at its usual charges, or, if it has none, at growing charges of both signs, up to one that is too great for it, and beyond 4 only as far as its ions' full charges lead. Unpaired electrons are tried where one of those states has a level for them. A listed state needn't be the defect's stable one anywhere in the gap, and at a high charge may include carriers that the host traps beside it. The supercell has 48 atoms, and its images lie 9.9 Å apart. There, at one mean-value k-point, away from Γ, VASP relaxed 120 defect structures with PBEsol, and then, with r²SCAN, each defect's best at each charge that it held. A relaxation stops, often at its first step in the second functional, once it is predicted to gain under 4 meV more in the first or 8 meV in the second, and that gain is counted. One that runs out of steps may have up to 50 meV left. The size correction (after Kumagai and Oba) uses a static permittivity of 6.0 to 8.8 by axis.", "A limit is the Fermi level at which the first of these native defects costs nothing, and says nothing of whether a dopant dissolves or is shallow.", "The remaining notes are on the crystal's structure and ground state.", "The gap in r²SCAN is typically 20 to 30% too narrow, by our tests."], "caution": "Some of these results are doubtful; see the notes after them.", "values": {"host_band_gap_eV": 4.38, "p_type_limit_above_valence_band_eV": null, "n_type_limit_below_conduction_band_eV": 0.65, "growth_for_these_limits": "the best for each doping"}, "structure": {"cell": {"a": 5.36, "c": 23.355}, "sites": [["Sr", "3a", 0, 0, 0], ["Al", "6c", 0, 0, 0.4263], ["Sb", "6c", 0, 0, 0.2214], ["O", "3b", 0, 0, 0.5], ["O", "18f", -0.0002, 0.613, 0.0672]], "relaxed_in": "r²SCAN", "starting_structure": "a calculated one, made by putting other elements into a structure from the Materials Project or the Crystallography Open Database and relaxing it with the learned potential PET-OMat"}, "ground_state": {"method": "r²SCAN", "program": "our DFT code", "energy_above_hull_meV_per_atom": 25, "magnetic_order": "none"}, "notes_on_the_results": {"notes": ["Aligned by the mean electrostatic potential, HSE06's valence-band top lies 0.45 eV below r²SCAN's, and its conduction-band bottom 0.22 eV above r²SCAN's, whose gap is 3.71 eV with the supercell's settings. These values leave out spin–orbit coupling, which hardly changes the ground state's gap. The chemical potentials are bounded by the crystal's competing phases, calculated in our DFT code with r²SCAN at 0 K, and by O₂ at 1000 K and 1 bar, with free energies from CODATA and the NIST-JANAF tables. Any lower form of its own formula is ignored. These energies put the crystal 25 meV per atom above its competing phases of other formulas, which is within the functional's error, so it is taken as level with them, which narrows the chemical potentials' range or fixes them.", "p-type limit: not settled, since the whole cell rearranged around one form of interstitial Sr (2+), one form of interstitial Sb (3+), Sr on O (4+) and Sb on Sr (3+), which might pin first. The structures that did settle put it at 0.63 eV or more, counted from the valence-band top into the gap. With the Fermi level at that value, interstitial Al (3+) costs nothing. This is with chemical potentials, counted from the elements at 0 K, of −4.61 eV for Sr, −4.80 eV for Al, −0.12 eV for Sb and −2.32 eV for O, in equilibrium with solid AlSbO₃ from Alexandria, solid SrAl₁₂O₁₉ from the Materials Project, solid SrSb₂O₄ (structure by analogy) and solid Sr₂Sb₂O₇ from the Materials Project. The limit depends on how stable solid AlSbO₃ and solid SrSb₂O₄ really are, for which only a predicted structure was used.", "In that growth, with the Fermi level at the valence-band top, the formation energies, in the order in which the donors would pin it, are −1.90 eV for interstitial Al (3+), −1.24 eV for Sb on Al (2+), −0.70 eV for the O vacancy (2+), −0.24 eV for Sb on Al (+, spin 1/2), −0.14 eV for interstitial Sr (2+), −0.01 eV for interstitial Sb (3+), 0.00 eV for interstitial Al (2+, spin 1/2), 0.35 eV for interstitial Sb (4+, spin 1/2), 0.35 eV for interstitial Sr (3+, spin 1/2), 0.73 eV for interstitial Sb (2+, spin 1/2), 0.52 eV for Sb on Sr (+), 0.85 eV for the O vacancy (+, spin 1/2), 3.25 eV for Al on O (3+), 2.78 eV for Al on O (2+, spin 1/2), 2.30 eV for Sb on O (+), 2.85 eV for Al on Sr (+), 4.63 eV for Al on O (+) and 9.18 eV for O on Sb (+). Where a defect costs more at a greater charge, by these energies it never takes that charge with the Fermi level in the gap. For interstitial Sb (5+), O on Sr (2+), O on Sr (4+), O on Al (+), O on Al (3+), O on Sb (3+), Sr on O (2+), a lower form of Al on O (3+), Al on O (5+), Al on O (4+), a lower form of Al on Sr (+), Sb on O (3+), Sb on O (5+), Sb on O (2+) and a lower form of Sb on Sr (+) there is only a rough estimate from PBEsol, by which each would pin the Fermi level later. Interstitial Al (3+) has 5 O at 1.85 to 1.92 Å, and 3 O atoms have moved 0.7 to 0.8 Å towards it.", "n-type limit: 0.65 eV, counted from the conduction-band bottom into the gap. With the Fermi level there, interstitial O (2−) costs nothing. This is with chemical potentials, counted from the elements at 0 K, of −4.53 eV for Sr, −4.68 eV for Al, 0.00 eV for Sb and −2.40 eV for O, in equilibrium with elemental Sb, solid AlSbO₃ from Alexandria, solid SrAl₁₂O₁₉ from the Materials Project and solid SrSb₂O₄ (structure by analogy). The limit depends on how stable solid AlSbO₃ and solid SrSb₂O₄ really are, for which only a predicted structure was used.", "In that growth, with the Fermi level at the conduction-band bottom, the formation energies, in the order in which the acceptors would pin it, are −1.30 eV for interstitial O (2−), −0.18 eV for the Sr vacancy (2−), −0.11 eV for the Al vacancy (3−), 0.54 eV for interstitial O (−, spin 1/2), 1.26 eV for the Al vacancy (2−, spin 1/2), 1.03 eV for Sr on Sb (−), 3.19 eV for O on Al (3−), 4.33 eV for O on Sr (3−, spin 1/2), 3.87 eV for O on Sr (2−), 4.55 eV for O on Al (2−, spin 1/2), 4.89 eV for O on Sb (2−, spin 1/2), 9.50 eV for Al on O (3−), 3.33 eV for Sb on O (−), 3.34 eV for the Sr vacancy (−, spin 1/2), 9.23 eV for Al on O (2−, spin 1/2), 6.61 eV for O on Sb (−), 7.19 eV for O on Al (−) and 9.03 eV for Al on O (−). Where a defect costs more at a greater charge, by these energies it never takes that charge with the Fermi level in the gap. For the Sb vacancy (3−), O on Sr (4−), O on Sr (−), a lower form of O on Al (−), O on Al (5−), a lower form of O on Al (2−, spin 1/2), O on Sb (3−), O on Sb (5−), Sr on O (2−) and Sr on O (4−) there is only a rough estimate from PBEsol, by which each would pin the Fermi level later. Interstitial O (2−) has 2 Al at 2.02 Å, 2 Sb at 2.26 Å and 1 O at 2.41 Å, and one O atom has moved 0.9 Å away from it.", "HSE06 often falls short in a gap this wide. DD-RSH-CAM, a hybrid whose exact exchange follows the crystal's screening in r²SCAN, puts the band edges 5.7 eV apart, by our DFT code and without spin–orbit coupling. In oxides that is often 0.5 eV or more too wide. With its edges in place of HSE06's, the same defects would give an n-type limit of 1.10 eV. In our tests on four oxides and nitrides, published n-type limits lay within about 0.2 eV of DD-RSH-CAM's, and three p-type ones between the two hybrids'.", "Sb on O (3−) and Sb on O (2−) are left out, since each doesn't hold that charge here, and gives electrons to the conduction band or to distant atoms. Whether a defect holds a charge was tested only in PBEsol or r²SCAN, so a state that is left out might be held with the Fermi level between r²SCAN's band edge and HSE06's. A hole or an electron in a wide orbital that is made of a band's own states is taken to move with that band's edge from r²SCAN to HSE06. The formation energies above include that change, which is 0.45 eV for the Sr vacancy (−, spin 1/2)."]}, "run_times": {"this_property": ["Our DFT code, r²SCAN single point (12 atoms, 49 k-points): 4 s on 4 vCPUs (AMD EPYC).", "Our DFT code, HSE06 single point (12 atoms, 36 k-points): 21 s on 16 vCPUs (AMD EPYC).", "Our DFT code, r²SCAN single point with band energies (12 atoms, 108 k-points, bands at 4 k-points): 11 s on 4 vCPUs (AMD EPYC).", "Our DFT code, r²SCAN DFPT Γ-point phonons, permittivity and Born charges with their ground state (12 atoms, 49 k-points, further k-points of its own for the field's response): 29 s on 16 vCPUs (AMD EPYC).", "pydefect, finite-size charge corrections, 158 runs: 2 to 3 s each on 4 vCPUs, summing to 5.4 min.", "Our DFT code, r²SCAN DFPT permittivity and Born charges with their ground state (12 atoms, 49 k-points, further k-points of its own for the field's response): 13 s on 4 vCPUs (Intel Xeon 6975P-C).", "Our DFT code, RPA@r²SCAN dielectric matrix at one q-point with its ground state (12 atoms, 4 k-points, 808 empty bands, 150 eV screening cutoff): 11 s on 16 vCPUs (Intel Xeon).", "Our DFT code, DD-RSH-CAM single point (12 atoms, 36 k-points): 20 s on 16 vCPUs (AMD EPYC).", "Its runs, timed or not, include those on the perfect crystal, and any on an element, but not those behind its hull of competing phases."]}}